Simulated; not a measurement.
{"formula": "C19H18O2", "space_group": "Cc", "property": "relaxed structure and formation energy", "method": {"name": "r²SCAN+rVV10", "program": "dft", "known_error": "On molecular and organic crystals with hydrogen in our tests, none with a Hubbard U, it put 14 formation energies 0.1 eV per atom below their measured enthalpies, and made volumes 5% too small, on average. Its competing phases and elements may have used any of our builds. Put on one zero, their energies agreed within 0.13 meV per atom in nine of ten, but about one magnetic run in fifty ended in another state."}, "notes": ["The hull is built from a list of measured and predicted phases of these elements, in the same method. Most of those were relaxed by a learned potential and then loosely by DFT, which in a few left the potential's cell as it was.", "The formation energy leaves out zero-point energy, which matters with so much hydrogen.", "The cohesive energy is relative to free atoms, and not to free molecules.", "An organic compound can lie far above the hull and still keep, since its bonds change only over high barriers.", "The groups are judged by their atoms' distances, and leave out bonds to metals.", "A label such as C1 counts that element's sites, in the structure's order.", "The formation energy is relative to graphite, H₂ molecules and O₂ molecules.", "Our list of phases has no other structure of this formula, so none was compared.", "In a crystal of molecules, the gap in r²SCAN+rVV10 was typically 35 to 45% narrower than by G₀W₀ in our tests."], "values": {"formation_energy_eV_per_atom": -0.127, "energy_above_hull_meV_per_atom": 153, "cohesive_energy_eV_per_atom": 5.11, "band_gap_eV": 3.22, "gap_is_direct": false, "least_direct_gap_eV": 3.26, "density_g_per_cm3": 1.34, "volume_Å3_per_atom": 8.87, "magnetic_order": "none", "covalent_groups_of_non_metals_per_formula_unit": {"C19H18O2": 1}, "dimensions_of_bonding": 0, "is_polar": true, "nearest_neighbours_Å": {"H–O": 0.99, "C–H": 1.08, "C–C": 1.37}, "neighbours": {"C1, C3, C4, C5, C6, C7, C8, C9, C10, C11 and C12": "1 H at 1.08 to 1.09 Å and 2 C at 1.37 to 1.42 Å (C–C–C 119 to 122°)", "C2, C14, C16, C18 and C19": "3 C at 1.38 to 1.51 Å", "C13": "2 H at 1.09 Å (108° apart), 1 O at 1.44 Å and 1 C at 1.50 Å (O–C–C 112°)", "C15": "1 H at 1.10 Å, 1 O at 1.42 Å and 2 C at 1.51 and 1.55 Å", "C17": "2 H at 1.09 Å (107° apart) and 2 C at 1.51 and 1.55 Å (C–C–C 113°)", "H1, H2, H3, H4, H5, H6, H7, H8, H9, H10, H13, H14, H15, H16, H17 and H18": "1 C at 1.08 to 1.10 Å", "H11 and H12": "1 O at 0.99 Å, facing 1 O at 1.67 Å (O–H···O 162 to 172°)", "O1 and O2": "1 H at 0.99 Å and 1 C at 1.42 to 1.44 Å"}, "lowest_mixture_of_other_formulas": [{"formula": "CH4", "space_group": "I-43m", "share_of_atoms": 0.449, "formation_energy_eV_per_atom": -0.258, "structure_is_from": "the Materials Project"}, {"formula": "C", "share_of_atoms": 0.397}, {"formula": "H2O", "space_group": "R-3", "share_of_atoms": 0.154, "formation_energy_eV_per_atom": -1.067, "structure_is_from": "the Materials Project"}], "energy_above_that_mixture_meV_per_atom": 153}, "structure": {"cell": {"a": 15.804, "b": 12.438, "c": 7.554, "beta": 111.3}, "sites": [["C", "4a", 0, 0.0537, 0], ["C", "4a", 0.0012, 0.3072, 0.7828], ["C", "4a", 0.0263, 0.4385, 0.0328], ["C", "4a", 0.0513, 0.1986, 0.3023], ["C", "4a", 0.0902, 0.0746, 0.0975], ["C", "4a", 0.0948, 0.3079, 0.8224], ["C", "4a", 0.1158, 0.1483, 0.2494], ["C", "4a", 0.1182, 0.4421, 0.0634], ["C", "4a", 0.1531, 0.3748, 0.9595], ["C", "4a", 0.2736, 0.3721, 0.5068], ["C", "4a", 0.2987, 0.3, 0.6608], ["C", "4a", 0.3388, 0.42, 0.4533], ["C", "4a", 0.3678, 0.125, 0.3644], ["C", "4a", 0.3883, 0.275, 0.7606], ["C", "4a", 0.4129, 0.1984, 0.9271], ["C", "4a", 0.4318, 0.3969, 0.5517], ["C", "4a", 0.443, 0.26, 0.1177], ["C", "4a", 0.4575, 0.3228, 0.7073], ["C", "4a", 0.4669, 0.1279, 0.3932], ["H", "4a", -0.0004, 0.4876, 0.1195], ["H", "4a", 0.0728, 0.2558, 0.4183], ["H", "4a", 0.1219, 0.2532, 0.7442], ["H", "4a", 0.1421, 0.036, 0.0578], ["H", "4a", 0.1622, 0.4961, 0.1695], ["H", "4a", 0.1871, 0.166, 0.324], ["H", "4a", 0.2253, 0.3744, 0.9856], ["H", "4a", 0.2023, 0.3888, 0.4301], ["H", "4a", 0.2471, 0.2614, 0.7012], ["H", "4a", 0.3207, 0.4762, 0.335], ["H", "4a", 0.3235, 0.0735, 0.1025], ["H", "4a", 0.3316, 0.073, 0.824], ["H", "4a", 0.3365, 0.2044, 0.327], ["H", "4a", 0.3597, 0.0998, 0.4958], ["H", "4a", 0.3813, 0.2893, 0.1356], ["H", "4a", 0.4693, 0.1471, 0.926], ["H", "4a", 0.4816, 0.3308, 0.1062], ["H", "4a", 0.4794, 0.5014, 0.3808], ["O", "4a", 0.3183, 0.0485, 0.2222], ["O", "4a", 0.3381, 0.1316, 0.9167]], "relaxed_in": "r²SCAN+rVV10", "before_relaxation": {"source": "a measured one from the Crystallography Open Database", "space_group": "Cc", "cell": {"a": 16.207, "b": 12.82, "c": 7.789, "beta": 111.17}, "sites": [["C", "4a", 0, 0.0546, 0], ["C", "4a", 0.0018, 0.3084, 0.7651], ["C", "4a", 0.0235, 0.4315, 0.013], ["C", "4a", 0.0517, 0.1958, 0.2889], ["C", "4a", 0.087, 0.0744, 0.0907], ["C", "4a", 0.0932, 0.3102, 0.8089], ["C", "4a", 0.1128, 0.1464, 0.2358], ["C", "4a", 0.1131, 0.4345, 0.0495], ["C", "4a", 0.1486, 0.3726, 0.9481], ["C", "4a", 0.2801, 0.3708, 0.511], ["C", "4a", 0.3058, 0.2984, 0.66], ["C", "4a", 0.3425, 0.4177, 0.4595], ["C", "4a", 0.3692, 0.1264, 0.3383], ["C", "4a", 0.3924, 0.2746, 0.7524], ["C", "4a", 0.4185, 0.199, 0.9157], ["C", "4a", 0.4329, 0.3963, 0.5506], ["C", "4a", 0.446, 0.2573, 0.1015], ["C", "4a", 0.4596, 0.3236, 0.7005], ["C", "4a", 0.4666, 0.1302, 0.3721], ["H", "4a", 0.0002, 0.4717, 0.084], ["H", "4a", 0.0706, 0.2434, 0.3853], ["H", "4a", 0.1177, 0.268, 0.7425], ["H", "4a", 0.1294, 0.0403, 0.0568], ["H", "4a", 0.1495, 0.4777, 0.1416], ["H", "4a", 0.1726, 0.1607, 0.2967], ["H", "4a", 0.2092, 0.373, 0.9732], ["H", "4a", 0.2205, 0.3859, 0.4492], ["H", "4a", 0.2625, 0.2669, 0.6947], ["H", "4a", 0.3252, 0.4648, 0.3622], ["H", "4a", 0.3357, 0.07, 0.1018], ["H", "4a", 0.3417, 0.091, 0.8118], ["H", "4a", 0.3433, 0.194, 0.2947], ["H", "4a", 0.3613, 0.1123, 0.4538], ["H", "4a", 0.3931, 0.2799, 0.1216], ["H", "4a", 0.4684, 0.1563, 0.9139], ["H", "4a", 0.4792, 0.3191, 0.0948], ["H", "4a", 0.4834, 0.4922, 0.4021], ["O", "4a", 0.3231, 0.048, 0.2061], ["O", "4a", 0.3461, 0.1312, 0.9051]]}}, "measured": ["Measured at 290 K: a = 16.207 Å, b = 12.820 Å, c = 7.789 Å and β = 111.17° (Khan et al., Acta Crystallographica E, 2010; COD 2224860). The relaxed volume is 8.3% smaller. In the measured cell, the relaxed fractional coordinates put every atom but H within 0.14 Å of its measured place, and every H within 0.33 Å. A measured place of H is often rough, above all where it was found with X-rays, which hardly see H and put it too near the atom that it is bonded to."], "notes_on_the_results": {"notes": ["DFT reaches this structure both by itself and after a learned potential has taken the relaxation's first steps. No distortion of lower symmetry was looked for, except any that an order of spins or orbitals brings, so the crystal may be unstable against one.", "Its volume ends 8% smaller than in the measured structure from which it began. The calculation leaves out thermal and zero-point expansion.", "The strongest bonds, judged by their lengths, form separate C₁₉H₁₈O₂ groups, and the shortest contact between those is H–O at 1.67 Å. Between atoms other than H it is O–O at 2.63 Å.", "No moments survive from a start with parallel spins.", "The band gap is indirect, from a point near k = (0, 0.67, 0) to Γ. The least direct gap lies at the zone-boundary point k = (0.5, 0.5, 0). Here k is in the reciprocal axes of the conventional cell."]}, "run_times": {"relaxation_and_ground_state": ["The learned potential PET-MAD, first guess at the structure, which DFT may not use (78 atoms): 39 s on 4 vCPUs (Intel Xeon).", "r²SCAN+rVV10 single point, 2 runs (78 atoms, 12 k-points, spin-polarised): 21 to 28 s each on 16 vCPUs (Intel Xeon).", "r²SCAN+rVV10 relaxation, 3 runs (78 atoms): from 40 s (60 k-points, 2 steps) to 68 s (12 k-points, 10 steps) on 16 vCPUs (Intel Xeon), summing to 2.7 min.", "r²SCAN+rVV10 single point with band energies, 2 runs (78 atoms, 18 k-points): 68 s (bands at 31 k-points) and 95 s (bands at 59 k-points) on 16 vCPUs (Intel Xeon).", "Together these used 1.7 vCPU-hours."]}}